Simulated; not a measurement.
{"property": "XPS core-level shifts at a defect", "host": "SiGe, ordered as zinc blende (the real alloy is random)", "formula": "SiGe", "space_group": "F-43m", "defect": "P on a site of Ge next to Sb on a site of Si", "symbol": "P_Ge–Sb_Si(0)", "charge": 0, "series": ["Core-level shifts of P in SiGe, ordered as zinc blende (the real alloy is random)", "Core-level shifts of Sb in SiGe, ordered as zinc blende (the real alloy is random)", "Core-level shifts of the host's atoms around a guest on a site of Ge next to Sb on a site of Si in SiGe, ordered as zinc blende (the real alloy is random)"], "method": "Every value is calculated by DFT, and not measured, in the plane-wave PAW program VASP 6.6.1. The cell has 216 sites, on a lattice from r²SCAN in our DFT code, with one mean-value k-point, a cutoff of 410 eV, a finer grid for the density than usual and the PAW files Ge_GW, P_GW, Sb_d_GW and Si_GW. The Ge that gets a hole has Ge_d_GW instead, whose d shell is in the valence, both with the hole and without, but not in the relaxation or the table of atoms. The start is the lowest state of this charge in an earlier search of many sites, shapes and spins, in r²SCAN and HSE06. Its relaxation is in the meta-GGA r²SCAN, as a closed shell. That state's bonds, charges and core levels are used to choose at most three atoms, within 5.5 Å of the defect. On that structure, r²SCAN, the screened hybrid HSE06 and the GGA PBEsol give each one's binding energy as the difference of two total energies (ΔSCF), without and with a whole core hole. Its electron leaves the cell, the valence electrons relax, and the atoms and the other core electrons are held. The hole has no spin, and there is no spin–orbit coupling. Such an energy holds a constant of the PAW file, so only its shift is given, from a reference in the same supercell. Our own code aligns each cell with the perfect one by its far atoms' core levels, and takes out the potential of a charged defect's images, as Kumagai and Oba's point charges (Phys. Rev. B 89, 195205) in the crystal's calculated static permittivity. Bader charges are from critic2, with the smooth valence density summed in the whole density's basins, so they can differ from all-electron ones. The warm-ups start from neutral atoms' density, which in a charged cell draws a harmless warning from VASP's mixer (BRMIX).", "definitions": "A positive shift is to a higher binding energy. It's that between two peaks of one sample, with one Fermi level, in the limit of few defects. A defect that moves the Fermi level also moves all the peaks together, which isn't counted. A charged defect's own potential is counted, with no screening by free carriers or by a nearby defect of the other sign. The initial-state part is from the Kohn–Sham core level in the ground state, and the screening part is the rest, which is negative where the electrons screen the hole better than at the reference. The final state is the one that an SCF with a closed shell reached, and there are no satellites, widths or intensities. Few atoms lie beside a dilute defect, so a shift doesn't show that its peak could be seen. A small v is a vacancy.", "lab_check": "This method missed its lab check, whose mark was a mean miss of 25%. On 36 shifts of a host's atom with one or two known bonds changed, r²SCAN's mean miss was 0.63 eV, or 56% of the measured shifts' mean size (59% in HSE06 and 52% in PBEsol). Of the 34 that were measured at 0.3 eV or more, it gave 33 the right sign and 1 almost no shift, but it gave the smaller shift of Si–H in silicon the wrong sign. All are lines of O, C, Si, Ge or As, so no metal's line was checked, and none was measured at a lone defect in a bulk crystal. They are of the same bond at a surface, at an interface or in a film, where its strain, screening and charge differ. Our shift was too large in 13 of the 14 where our defect was charged (mostly O–H), and too small in 15 of the 22 where it was neutral. On 6 shifts between two forms of a guest, mostly in heavily doped or implanted samples, r²SCAN's mean miss was 2.55 eV (89%), with every sign right. Most of that miss is from two shifts in SiO₂ between forms of opposite charge, which it made about 2.5 times too large.", "known_error": "In our tests in r²SCAN, a cell about twice as large moved 35 shifts at 16 charged defects by a mean 0.02 eV (1.5% of their mean size) and at most 0.08, and 12 shifts at 6 neutral ones by a mean 0.04 eV (6%) and at most 0.15, at a deep defect in silicon. A cutoff of 600 eV with harder PAW files for the light elements moved 20 shifts by a mean 0.01 eV (0.7%). Like atoms' core levels in the perfect cells differ by up to 0.04 eV, and mostly by under 0.01, so a shift of under 0.1 eV means little. Searching 61 defects again, with three times the random moves, found a lower state at 7 of their 183 stable charges (4%).", "notes": ["With one k-point, atoms that should be alike beside a deep defect in silicon can differ in their places and shifts, and the most shifted of them is the one given. This host's narrow gap probably gives it the same error.", "In our tests on a few gas molecules, the frozen core of this PAW file for P made P 2p shifts about 8% larger than all-electron ΔSCF's in PySCF."], "lines": [{"line": "P 2p", "atom": "P1", "which": "the defect's own P", "neighbours_in_r²SCAN": "3 Si at 2.26 to 2.27 Å", "Bader_charge_in_r²SCAN_e": -1.49, "against": "the line of P_Ge(+1) in the same crystal", "shift_eV": {"r²SCAN": -1.71, "HSE06": -1.75, "PBEsol": -1.51}, "agreement_between_methods": "The three methods agree on the sign. They span 0.24 eV, or 14% of their mean size.", "parts_in_r²SCAN_eV": {"initial_state": -1.6, "screening": -0.11}, "alignment_and_images_included_in_r²SCAN_eV": -0.17, "reference_sites_in_r²SCAN": [{"neighbours": "4 Si at 2.36 Å"}]}, {"line": "Sb 3d", "atom": "Sb2", "which": "the defect's own Sb", "neighbours_in_r²SCAN": "3 Ge at 2.61 to 2.62 Å and 1 P at 3.24 Å", "Bader_charge_in_r²SCAN_e": 0.04, "against": "the line of Sb_Si(+1) in the same crystal", "shift_eV": {"r²SCAN": -1.04, "HSE06": -1.04, "PBEsol": -0.93}, "agreement_between_methods": "The three methods agree on the sign. They span 0.11 eV, or 11% of their mean size.", "parts_in_r²SCAN_eV": {"initial_state": -1.06, "screening": 0.02}, "alignment_and_images_included_in_r²SCAN_eV": -0.19, "reference_sites_in_r²SCAN": [{"neighbours": "4 Ge at 2.61 Å"}]}, {"line": "Ge 2p", "atom": "Ge8", "which": "the Ge whose bonds the defect changes most, or one of several such, which is on or near a site of its own, 2.6 Å from the nearest part of the defect", "neighbours_in_r²SCAN": "3 Si at 2.37 to 2.39 Å and 1 Sb at 2.62 Å", "Bader_charge_in_r²SCAN_e": -0.33, "against": "the line of Ge in the perfect crystal", "shift_eV": {"r²SCAN": -0.01, "HSE06": 0.0, "PBEsol": 0.0}, "agreement_between_methods": "The three methods agree that it's within 0.1 eV of zero. They span 0.01 eV.", "parts_in_r²SCAN_eV": {"initial_state": 0.05, "screening": -0.06}, "alignment_and_images_included_in_r²SCAN_eV": 0.02, "reference_sites_in_r²SCAN": [{"neighbours": "4 Si at 2.40 Å", "Bader_charge_e": -0.35}]}], "structure_in_r²SCAN": {"shape": "One P lies between the sites, with 3 Si at 2.26 to 2.27 Å. One Sb lies on a 4-fold site of Si, with 3 Ge at 2.61 to 2.62 Å and 1 P at 3.24 Å. A 4-fold site of Ge is empty, 1.08 Å from the P and 2.16 Å from the Sb. Those two atoms are 3.24 Å apart.", "largest_force_eV_per_Å": 0.03, "triplet_above_the_closed_shell_at_this_structure_and_k_point_eV": 0.99, "nearest_and_most_shifted_atoms": {"columns": "atom, x, y and z (Å from the defect's middle), Bader charge (e), and initial-state shift (eV; Ge 2p, P 2p, Sb 3d and Si 2p) from its own site in the perfect crystal, or for one of the defect's own atoms from its reference. The initial-state shifts of Ge are rough here, with the d shell frozen, which has moved them by up to 0.6 eV, or more than their size", "rows": ["P1 0.842 0.827 -0.827 -1.49 -1.60", "Sb2 -1.050 -1.033 1.033 +0.04 -1.06", "Si3 1.641 -1.122 -1.638 +0.70 +0.25", "Si4 1.641 1.638 1.122 +0.70 +0.25", "Si5 -1.115 1.634 -1.634 +0.69 +0.26", "Ge6 -2.660 0.226 2.662 -0.33 +0.03", "Ge7 -2.660 -2.662 -0.226 -0.33 +0.03", "Ge8 0.230 -2.652 2.653 -0.33 +0.06", "Ge9 3.042 0.206 -3.041 -0.31 -0.14", "Ge10 3.042 3.041 -0.206 -0.31 -0.14", "Ge11 0.206 3.041 -3.041 -0.31 -0.13", "Si12 4.370 1.600 -1.600 +0.37 -0.03", "Si13 1.600 1.601 -4.372 +0.36 -0.03", "Si14 1.600 4.372 -1.600 +0.36 -0.03", "Ge15 -2.536 2.944 -0.182 -0.33 +0.12", "Ge16 -2.536 0.182 -2.943 -0.33 +0.12", "Si17 4.414 -1.181 -4.415 +0.35 -0.14", "Si18 4.414 4.415 1.182 +0.36 -0.14", "Si19 -1.181 4.411 -4.411 +0.36 -0.13"]}, "references": {"P_Ge(+1)": "One P lies on a 4-fold site of Ge, with 4 Si at 2.36 Å.", "Sb_Si(+1)": "One Sb lies on a 4-fold site of Si, with 4 Ge at 2.61 Å."}, "primitive_cell_Å": ["2.7734 -2.7734 0.0000", "-2.7734 0.0000 -2.7734", "2.7734 2.7734 0.0000"], "supercell_matrix": [[3, 6, 3], [3, 0, 3], [3, 0, -3]], "nearest_image_Å": 16.6}, "run_times": ["r²SCAN relaxation in VASP, with core levels and a triplet's single point, 3 runs (216 atoms): 931 to 3,286 s each on 16 vCPUs (AMD EPYC).", "r²SCAN relaxation of the perfect cell in VASP, with core levels (216 atoms): 697 s on 16 vCPUs (AMD EPYC).", "r²SCAN single point in VASP, and its Bader charges in critic2, 4 runs (216 atoms): 640 to 877 s each on 16 vCPUs (AMD EPYC).", "r²SCAN single points without a core hole and with each, in VASP, from a semilocal warm-up, 5 runs (216 atoms): 914 to 3,348 s each on 16 vCPUs (AMD EPYC, Intel Xeon).", "HSE06 single point without a core hole, in VASP, from a semilocal warm-up, 6 runs (216 atoms): 1,631 to 3,246 s each on 16 vCPUs (AMD EPYC, Intel Xeon).", "HSE06 single point with a core hole, in VASP, from a semilocal warm-up, 6 runs (216 atoms): 1,538 to 3,207 s each on 16 vCPUs (AMD EPYC, Intel Xeon).", "PBEsol single points without a core hole and with each, in VASP, from a semilocal warm-up, 5 runs (216 atoms): 280 to 987 s each on 16 vCPUs (AMD EPYC, Intel Xeon).", "PBEsol single point without a core hole, in VASP, from a semilocal warm-up (216 atoms): 227 s on 16 vCPUs (Intel Xeon)."]}